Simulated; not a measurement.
{"formula": "IrBi2", "space_group": "P2_1/c", "property": "electric field gradients and quadrupole couplings", "method": {"name": "r²SCAN+rVV10", "program": "dft", "known_error": "These runs use's own PAW data, which differ from the ground state's."}, "notes": ["Spin–orbit coupling is left out, which can move the gradients at and beside Ir and Bi. In our tests it moved some heavy elements' by next to nothing, and Bi's in Bi₂Se₃ by over half."], "caution": "Some of these results are doubtful; see the notes after them.", "values": {"sites": {"Ir": {"Vzz_1e21_V_per_m2": 11.3, "asymmetry": 0.49, "isotope": "191Ir", "quadrupole_coupling_size_MHz": 223, "highest_NQR_line_MHz": 116}, "Bi1": {"Vzz_1e21_V_per_m2": -39.4, "asymmetry": 0.65, "Vzz_axis": "at 33° to its shortest bond (to Ir)", "isotope": "209Bi", "quadrupole_coupling_size_MHz": 402, "highest_NQR_line_MHz": 64.7}, "Bi2": {"Vzz_1e21_V_per_m2": -24.9, "asymmetry": 0.89, "Vzz_axis": "towards a neighbouring Ir", "isotope": "209Bi", "quadrupole_coupling_size_MHz": 254, "highest_NQR_line_MHz": 39.6}}}, "structure": {"cell": {"a": 6.91, "b": 6.814, "c": 6.995, "beta": 115.94}, "sites": [["Ir", "4e", 0.228, 0.0014, 0.2105], ["Bi", "4e", 0.1541, 0.6396, 0.325], ["Bi", "4e", 0.3537, 0.1388, 0.622]], "relaxed_in": "r²SCAN+rVV10", "starting_structure": "a calculated one from the Materials Project"}, "ground_state": {"method": "r²SCAN+rVV10", "program": "dft", "energy_above_hull_meV_per_atom": 0, "magnetic_order": "none"}, "notes_on_the_results": {"notes": ["The gradients are for atoms at rest. Vzz is the tensor's principal value of largest size. A coupling is the size of eQVzz/h, for the isotope's tabulated quadrupole moment Q (Stone, IAEA, INDC(NDS)-0833, 2021, and for Bi arXiv:2503.19488). A site's number counts its element's sites in the structure's order.", "By Löwdin's projections in the DFT code, Bi1's p orbital along the axis of Vzz holds 1.15 electrons, and the two across it 1.01 each on average; Bi2's p orbital along the axis of Vzz holds 1.12 electrons, and the two across it 1.03 each on average. These counts move charge from anions to cations, so they compare only between sites with like neighbours, and to about 0.03 electron. In our tests an imbalance of under 0.2 electron followed the gradient poorly.", "The gradient at Ir is less sure than the known error says.", "At Ir, a coarser mesh of k-points may change the gradient by up to a quarter, or by 0.04 × 10²¹ V/m² where it is small.", "Where the asymmetry is near 1, Vzz's sign and axis say little.", "The remaining notes are on the crystal's structure and ground state.", "The ground state's bands, in r²SCAN+rVV10, touch or overlap only slightly, and that functional can close a real gap."]}, "run_times": {"this_property": ["r²SCAN+rVV10 single point with electric field gradients (12 atoms, 672 k-points): 43 s on 16 vCPUs (Intel Xeon).", "r²SCAN+rVV10 single point with electric field gradients on a coarser k-mesh as a check (12 atoms, 300 k-points): 2.3 min on 4 vCPUs (Intel Xeon).", "r²SCAN+rVV10 single point (12 atoms, 300 k-points): 23 s on 16 vCPUs (AMD EPYC).", "Together these used 27 vCPU-minutes."]}}